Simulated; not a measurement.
{"formula": "ZrPdSn", "space_group": "F-43m", "property": "lattice thermal conductivity", "of": {"temperature_K": 300}, "method": {"name": "the phonons' Boltzmann equation with three-phonon, four-phonon and isotope scattering, and wave-like tunnelling between branches, on forces from r²SCAN", "program": "The DFT code, phono3py 4.13 and FourPhonon 1.3, with our own scripts for the force constants", "known_error": "In our test of r²SCAN near 300 K on 44 crystals that are bonded in three dimensions, it lay typically 13% above single crystals' measured values and 50% above polycrystals', and one in ten was off by a factor of 2."}, "notes": ["The conductivity is a mean over directions, for the perfect lattice as it is at 0 K, whether or not that survives to this temperature.", "The force constants were fitted to the forces in 78 randomly displaced supercells, with Born charges found by perturbation theory with r²SCAN.", "The strongest bonds set the cubic forces' share, which says little of a loosely held atom.", "The carriers' medians are weighted by the heat that each mode carries, and that of the free path needn't be the product of the other two. These medians follow whichever modes still carry the heat, so more scattering can raise them.", "Branches are counted from the lowest at each wavevector.", "The phonons' mesh has 4,913 wavevectors, and a listed mode's share of the heat is that of all its equivalent wavevectors together. The modes nearest Γ also stand for the longer waves that the mesh misses, so their shares, and those of the lowest frequencies, depend on the mesh.", "The grains' walls are taken to scatter every phonon.", "The crystal is taken as perfectly ordered, and any mixing of its elements on one kind of site, as in a solid solution, would usually lower the conductivity, and greatly if their masses differ widely.", "Wavevectors q are in the reciprocal axes of the conventional cell.", "The values leave out spin–orbit coupling.", "The remaining notes are on the crystal's structure and ground state.", "In an intermetallic compound, boride, carbide or silicide of a transition metal, the gap in r²SCAN can be too wide as well as too narrow."], "caution": "The crystal's structure or ground state is in some doubt; see the notes after the results.", "values": {"conductivity_W_per_m_K": 15, "isotopically_pure_conductivity_W_per_m_K": 16, "conductivity_in_100_nm_grains_W_per_m_K": 8.7, "frequency_below_which_heat_is_carried_in_100_nm_grains_cm-1": {"50%": 91, "90%": 163}, "percent_of_heat_by_the_lowest_three_branches_in_100_nm_grains": 77, "lattice_thermal_diffusivity_mm2_per_s": 8.2, "isochoric_heat_capacity_MJ_per_m3_K": 1.84, "heat_carriers": {"median_free_path_nm": 47, "median_speed_km_per_s": 2.5, "median_lifetime_ps": 17, "percent_of_heat_capacity_that_carries_half_the_heat": 2.7}, "frequency_below_which_heat_is_carried_cm-1": {"50%": 73, "90%": 151}, "percent_of_heat_by_frequency_cm-1": {"0 to 20": 9, "20 to 40": 17, "40 to 60": 15, "60 to 80": 15, "80 to 100": 15, "100 to 120": 9, "120 to 140": 6, "140 to 160": 6, "160 to 180": 5, "over 180": 2}, "percent_of_heat_by_branch": {"1": 27, "2": 24, "3": 34, "4": 5, "5": 3, "6": 5, "7 to 9": 2}, "modes_that_carry_the_most_heat": [{"branch": 3, "at": "q = (1/17, 1/17, 1/17)", "equivalent_wavevectors": 8, "frequency_cm-1": 28, "speed_km_per_s": 5.1, "lifetime_ps": 130, "percent_of_heat": 4.4}, {"branch": 3, "at": "q = (3/17, 1/17, 1/17)", "equivalent_wavevectors": 24, "frequency_cm-1": 51, "speed_km_per_s": 4.8, "lifetime_ps": 50, "percent_of_heat": 3.1}, {"branch": 1, "at": "q = (1/17, 1/17, 1/17)", "equivalent_wavevectors": 8, "frequency_cm-1": 14, "speed_km_per_s": 2.6, "lifetime_ps": 330, "percent_of_heat": 2.9}, {"branch": 2, "at": "q = (1/17, 1/17, 1/17)", "equivalent_wavevectors": 8, "frequency_cm-1": 14, "speed_km_per_s": 2.6, "lifetime_ps": 330, "percent_of_heat": 2.9}, {"branch": 3, "at": "q = (2/17, 0, 0)", "equivalent_wavevectors": 6, "frequency_cm-1": 30, "speed_km_per_s": 4.8, "lifetime_ps": 130, "percent_of_heat": 2.8}, {"branch": 3, "at": "q = (2/17, 2/17, 0)", "equivalent_wavevectors": 12, "frequency_cm-1": 44, "speed_km_per_s": 4.9, "lifetime_ps": 51, "percent_of_heat": 1.8}, {"branch": 2, "at": "q = (2/17, 0, 0)", "equivalent_wavevectors": 6, "frequency_cm-1": 18, "speed_km_per_s": 2.8, "lifetime_ps": 200, "percent_of_heat": 1.4}, {"branch": 1, "at": "q = (2/17, 0, 0)", "equivalent_wavevectors": 6, "frequency_cm-1": 18, "speed_km_per_s": 2.8, "lifetime_ps": 200, "percent_of_heat": 1.4}], "heat_capacity_weighted_anharmonic_linewidth_percent_of_frequency": 0.39, "cubic_forces_at_classical_thermal_displacements_percent_of_harmonic": 14, "four_phonon_percent_of_heat_carrying_phonons_scattering": 5, "tunnelling_percent_of_conductivity": 0}, "structure": {"cell": {"a": 6.357}, "sites": [["Zr", "4a", 0, 0, 0], ["Pd", "4c", 0.25, 0.25, 0.25], ["Sn", "4b", 0.5, 0.5, 0.5]], "relaxed_in": "r²SCAN", "starting_structure": "a calculated one from the Materials Project"}, "ground_state": {"method": "r²SCAN", "program": "dft", "energy_above_hull_meV_per_atom": 0, "magnetic_order": "none"}, "notes_on_the_results": {"notes": ["The conductivity would be 6% higher without four-phonon scattering, and 2% lower in the relaxation-time approximation.", "Our own correction for the longest sound waves, which phono3py's mesh samples poorly, gives 8% of the conductivity.", "By the fitted force constants, the lowest optical mode at Γ is 173 cm⁻¹, with 62% of its kinetic energy on Sn, 21% on Zr and 16% on Pd; and the lowest mode of the waves that double the cell, at L, is 90 cm⁻¹, moving the atoms mostly across the wavevector, with 49% of its kinetic energy on Pd, 34% on Sn and 17% on Zr. A mode can be low because its atoms are heavy, so these shares needn't show which atom is held most loosely.", "A separate calculation of its harmonic spectrum, by frozen waves, found no imaginary mode at its own wavevectors.", "The remaining notes are on the crystal's structure and ground state.", "Learned potentials relaxed some other structures of this formula and put them higher, and DFT didn't calculate them, so one may still be lower."]}, "run_times": {"this_property": ["Drawing of randomly displaced supercells: 1 s on 4 vCPUs (AMD EPYC).", "r²SCAN single point, 74 runs: from 15 s (21 atoms, 16 k-points) to 42 s (27 atoms, 16 k-points) on 4 vCPUs (AMD EPYC), summing to 33 min.", "r²SCAN single point, 8 runs (30 atoms): from 11 s (16 k-points) to 23 s (30 k-points) on 16 vCPUs (AMD EPYC), summing to 2.2 min.", "r²SCAN DFPT permittivity and Born charges with their ground state (3 atoms, 7×7×7 k-mesh, further k-points of its own for the field's response): 15 s on 4 vCPUs (AMD EPYC).", "phono3py and FourPhonon, phonon Boltzmann transport with three-phonon scattering and randomly sampled four-phonon processes, after a fit of force constants to given forces (3 atoms, 4,913 three-phonon q-points): 84 s on 16 vCPUs (AMD EPYC).", "Together these used 3.2 vCPU-hours."]}}